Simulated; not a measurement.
{"formula": "C11H16Cl2N2OPd", "space_group": "C2", "property": "relaxed structure and formation energy", "method": {"name": "r²SCAN+rVV10", "program": "dft", "known_error": "On molecular and organic crystals with hydrogen in our tests, none with a Hubbard U, it put 14 formation energies 0.1 eV per atom below their measured enthalpies, and made volumes 5% too small, on average. Its competing phases and elements may have used any of our builds. Put on one zero, their energies agreed within 0.13 meV per atom in nine of ten, but about one magnetic run in fifty ended in another state."}, "notes": ["The hull is built from a list of measured and predicted phases of these elements, in the same method. Most of those were relaxed by a learned potential and then loosely by DFT, which in a few left the potential's cell as it was.", "In our tests the cohesive energies of 22 transition metals missed by 0.4 eV per atom on average, and a compound carries its elements' errors in proportion.", "The formation energy leaves out zero-point energy, which matters with so much hydrogen, and in our tests those of compounds rich in N–H bonds lay 0.06 to 0.19 eV per atom below their measured enthalpies.", "The cohesive energy is relative to free atoms, and not to free molecules.", "An organic compound can lie far above the hull and still keep, since its bonds change only over high barriers.", "The groups are judged by their atoms' distances, and leave out bonds to metals.", "A label such as N1 counts that element's sites, in the structure's order.", "The formation energy is relative to N₂ molecules, H₂ molecules, fcc Pd (ferromagnetic in r²SCAN+rVV10, unlike the real metal; the moments lower that metal by about 10 meV per Pd atom), graphite, O₂ molecules and Cl₂ molecules.", "Our list of phases has no other structure of this formula, so none was compared.", "In a crystal of molecules, the gap in r²SCAN+rVV10 was typically 35 to 45% narrower than by G₀W₀ in our tests."], "values": {"formation_energy_eV_per_atom": -0.219, "energy_above_hull_meV_per_atom": 193, "cohesive_energy_eV_per_atom": 4.51, "band_gap_eV": 2.52, "gap_is_direct": true, "least_direct_gap_eV": 2.52, "density_g_per_cm3": 1.9, "volume_Å3_per_atom": 9.78, "magnetic_order": "none", "covalent_groups_of_non_metals_per_formula_unit": {"C11H16N2O": 1}, "dimensions_of_bonding": 0, "is_polar": true, "nearest_neighbours_Å": {"N–H": 1.03, "H–C": 1.08, "N–C": 1.34, "C–O": 1.4, "N–Pd": 2.01, "Pd–Cl": 2.31}, "neighbours": {"N1": "1 H at 1.03 Å, 2 C at 1.49 and 1.51 Å (C–N–C 106°) and 1 Pd at 2.04 Å", "N2": "2 C at 1.34 and 1.35 Å (120° apart) and 1 Pd at 2.01 Å", "H1, H2, H3, H4, H5, H6, H8, H9, H10, H11, H12, H13, H14, H15 and H16": "1 C at 1.08 to 1.10 Å", "H7": "1 N at 1.03 Å, facing 1 Cl at 2.31 Å (N–H···Cl 147°)", "Pd": "2 N at 2.01 and 2.04 Å (83° apart) and 2 Cl at 2.31 Å [PdN₂Cl₂ square, angles 83 to 95°]", "C1 and C3": "3 H at 1.09 to 1.10 Å and 1 C at 1.52 Å", "C2": "1 H at 1.09 Å, 1 O at 1.40 Å, 1 N at 1.49 Å and 1 C at 1.51 Å", "C4": "2 H at 1.09 and 1.10 Å (109° apart), 1 O at 1.43 Å and 1 C at 1.54 Å (O–C–C 104°)", "C5": "1 H at 1.09 Å, 1 N at 1.51 Å and 2 C at 1.53 and 1.54 Å", "C6, C9 and C11": "1 H at 1.08 Å and 2 C at 1.38 to 1.39 Å (C–C–C 119°)", "C7": "1 N at 1.35 Å and 2 C at 1.38 and 1.51 Å", "C8": "1 H at 1.08 Å, 1 N at 1.34 Å and 1 C at 1.38 Å (N–C–C 122°)", "C10": "1 H at 1.10 Å and 3 C (2 at 1.52 and 1 at 1.53 Å)", "O": "2 C at 1.40 and 1.43 Å (105° apart)", "Cl1 and Cl2": "1 Pd at 2.31 Å"}, "shortest_distances_of_other_pairs_Å": {"Pd–Pd": 3.54}, "lowest_mixture_of_other_formulas": [{"formula": "NH4Cl", "space_group": "P-43m", "share_of_atoms": 0.364, "formation_energy_eV_per_atom": -0.706, "structure_is_from": "the Materials Project"}, {"formula": "C", "share_of_atoms": 0.288}, {"formula": "CH4", "space_group": "I-43m", "share_of_atoms": 0.227, "formation_energy_eV_per_atom": -0.258, "structure_is_from": "the Materials Project"}, {"formula": "H2O", "space_group": "R-3", "share_of_atoms": 0.091, "formation_energy_eV_per_atom": -1.067, "structure_is_from": "the Materials Project"}, {"formula": "Pd", "share_of_atoms": 0.03}], "energy_above_that_mixture_meV_per_atom": 193}, "structure": {"cell": {"a": 7.956, "b": 18.548, "c": 8.896, "beta": 100.46}, "sites": [["N", "4c", 0.1775, 0, 0.3365], ["N", "4c", 0.2368, 0.1407, 0.3858], ["H", "4c", -0.0186, 0.0501, 0.1765], ["H", "4c", 0.0424, 0.3427, 0.3759], ["H", "4c", 0.022, 0.339, 0.8235], ["H", "4c", 0.0127, 0.8837, 0.1776], ["H", "4c", 0.0583, 0.5307, 0.8417], ["H", "4c", 0.063, 0.4657, 0.6164], ["H", "4c", 0.0761, 0.9672, 0.3455], ["H", "4c", 0.0942, 0.2723, 0.7085], ["H", "4c", 0.1073, 0.7976, 0.1698], ["H", "4c", 0.1221, 0.4478, 0.9363], ["H", "4c", 0.1389, 0.8112, 0.6507], ["H", "4c", 0.1616, 0.8698, 0.0573], ["H", "4c", 0.1739, 0.7182, 0.4546], ["H", "4c", 0.1797, 0.153, 0.0039], ["H", "4c", 0.2116, 0.7773, 0.9274], ["H", "4c", 0.2409, 0.8642, 0.4068], ["Pd", "4c", 0.2261, 0.0591, 0.5332], ["C", "4c", 0.0648, 0.3297, 0.7149], ["C", "4c", 0.1212, 0.0481, 0.2021], ["C", "4c", 0.1311, 0.8556, 0.1684], ["C", "4c", 0.1544, 0.4877, 0.8564], ["C", "4c", 0.1771, 0.4557, 0.7022], ["C", "4c", 0.1853, 0.7578, 0.6857], ["C", "4c", 0.1938, 0.1225, 0.2373], ["C", "4c", 0.2049, 0.7074, 0.576], ["C", "4c", 0.2108, 0.1705, 0.1219], ["C", "4c", 0.2214, 0.3752, 0.7039], ["C", "4c", 0.2272, 0.7391, 0.8391], ["O", "4c", 0.1798, 0.0157, 0.0798], ["Cl", "4c", 0.2171, 0.956, 0.6779], ["Cl", "4c", 0.212, 0.6303, 0.2513]], "relaxed_in": "r²SCAN+rVV10", "before_relaxation": {"source": "a measured one from the Crystallography Open Database", "space_group": "C2", "cell": {"a": 8.159, "b": 18.872, "c": 9.007, "beta": 99.07}, "sites": [["N", "4c", 0.1793, 0, 0.332], ["N", "4c", 0.2368, 0.1378, 0.3828], ["H", "4c", 0.0052, 0.0499, 0.1826], ["H", "4c", 0.0167, 0.3421, 0.3575], ["H", "4c", 0.0309, 0.3445, 0.8179], ["H", "4c", 0.0388, 0.8824, 0.1849], ["H", "4c", 0.0733, 0.5258, 0.8457], ["H", "4c", 0.0783, 0.4652, 0.6356], ["H", "4c", 0.0938, 0.9699, 0.3391], ["H", "4c", 0.099, 0.2836, 0.7263], ["H", "4c", 0.1167, 0.807, 0.1741], ["H", "4c", 0.1231, 0.4529, 0.9259], ["H", "4c", 0.1523, 0.7984, 0.658], ["H", "4c", 0.1632, 0.8687, 0.072], ["H", "4c", 0.1844, 0.7157, 0.4801], ["H", "4c", 0.1923, 0.1557, 0.0236], ["H", "4c", 0.2142, 0.768, 0.9085], ["H", "4c", 0.2475, 0.866, 0.387], ["Pd", "4c", 0.2234, 0.0569, 0.526], ["C", "4c", 0.0696, 0.3328, 0.7257], ["C", "4c", 0.1266, 0.0474, 0.2024], ["C", "4c", 0.1365, 0.857, 0.1691], ["C", "4c", 0.1566, 0.4887, 0.8595], ["C", "4c", 0.1783, 0.4564, 0.709], ["C", "4c", 0.19, 0.7531, 0.6863], ["C", "4c", 0.1974, 0.1209, 0.2371], ["C", "4c", 0.2095, 0.7035, 0.5812], ["C", "4c", 0.2168, 0.1685, 0.1243], ["C", "4c", 0.22, 0.3774, 0.7105], ["C", "4c", 0.2272, 0.7349, 0.8348], ["O", "4c", 0.1839, 0.0172, 0.0799], ["Cl", "4c", 0.2083, 0.956, 0.6658], ["Cl", "4c", 0.2227, 0.6256, 0.2629]]}}, "measured": ["Measured at 301 K: a = 8.159 Å, b = 18.872 Å, c = 9.007 Å and β = 99.07° (Cardile et al., Dalton transactions, 2006; COD 7007778). The relaxed volume is 5.7% smaller. In the measured cell, the relaxed fractional coordinates put every atom but H within 0.15 Å of its measured place, and every H within 0.29 Å. A measured place of H is often rough, above all where it was found with X-rays, which hardly see H and put it too near the atom that it is bonded to."], "notes_on_the_results": {"notes": ["DFT reaches this structure both by itself and after a learned potential has taken the relaxation's first steps. No distortion of lower symmetry was looked for, except any that an order of spins or orbitals brings, so the crystal may be unstable against one.", "Its volume ends 6% smaller than in the measured structure from which it began. The calculation leaves out thermal and zero-point expansion.", "The strongest bonds, judged by their lengths, form separate PdC₁₁ON₂H₁₆Cl₂ groups, and the shortest contact between those is H–H at 2.13 Å. Between atoms other than H it is O–O at 2.95 Å.", "No moments survive from a start with parallel spins.", "The band gap is direct, at the zone-boundary point k = (0, 1, 0.5). The valence bands are as high at Γ, to within 0.01 eV. Here k is in the reciprocal axes of the conventional cell."]}, "run_times": {"relaxation_and_ground_state": ["The learned potential PET-MAD, first guess at the structure, which DFT may not use (66 atoms): 39 s on 4 vCPUs (AMD EPYC).", "r²SCAN+rVV10 single point, 2 runs (66 atoms, 16 k-points, spin-polarised): 29 to 42 s each on 16 vCPUs (Intel Xeon).", "r²SCAN+rVV10 relaxation, 3 runs (66 atoms): from 19 s (12 k-points, 10 steps) to 31 s (16 k-points, 13 steps) on 16 vCPUs (AMD EPYC), summing to 70 s.", "r²SCAN+rVV10 single point with band energies, 2 runs (66 atoms, 20 k-points): 26 s (bands at 20 k-points) and 49 s (bands at 49 k-points) on 16 vCPUs (Intel Xeon).", "Together these used 60 vCPU-minutes."]}}